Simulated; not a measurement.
{"formula": "Cs2LiCr3F12", "space_group": "R-3m", "property": "relaxed structure and formation energy", "method": {"name": "r²SCAN+U (U = 1 eV on Cr)", "program": "dft", "known_error": "On oxides and halides with a U in our tests, it missed measured formation enthalpies by 0.03 eV per atom and volumes by 1% on average. Its competing phases and elements may have used any of our builds. Put on one zero, their energies agreed within 0.13 meV per atom in nine of ten, but about one magnetic run in fifty ended in another state."}, "notes": ["A learned potential took the relaxation's first steps, and DFT finished it. No distortion of lower symmetry was looked for, except any that an order of spins or orbitals brings, so the crystal may be unstable against one.", "The hull is built from a list of measured and predicted phases of these elements, in the same method. Most of those were relaxed by a learned potential and then loosely by DFT, which in a few left the potential's cell as it was.", "The energies of the metals with a U, and of O₂, F₂ and Cl₂, each have a shift that is fitted to measured formation enthalpies.", "In our tests on fluorides of Cr and Co, the method favoured the metal's higher valence by about 0.2 eV per metal atom, which bears on the energy above the hull.", "A label such as F1 counts that element's sites, in the structure's order.", "The formation energy is relative to bcc Cs, bcc Li, Cr's fitted energy and F₂'s fitted energy.", "Our list of phases has no other structure of this formula, so none was compared.", "The relaxed crystal is itself among the listed phases, one from the Materials Project.", "In our tests on five chlorides and bromides, the gap in r²SCAN with a U was up to 1.5 eV too narrow. We have tested no fluoride, whose gap may be several eV too narrow.", "r²SCAN+U can choose the wrong magnetic order, or give one to a crystal that really has none."], "caution": "Some of these results are doubtful; see the notes after them.", "values": {"formation_energy_eV_per_atom": -3.128, "energy_above_hull_meV_per_atom": 0, "band_gap_eV": 3.07, "gap_is_direct": true, "least_direct_gap_eV": 3.07, "density_g_per_cm3": 4.05, "volume_Å3_per_atom": 14.97, "magnetic_order": "ferromagnetic", "kind_of_order_is_decided_in_this_method": false, "net_moment_μB_per_formula_unit": 9.0, "dimensions_of_bonding": 3, "is_polar": false, "nearest_neighbours_Å": {"Cr–F": 1.87, "Li–F": 2.04, "Cs–F": 3.07}, "neighbours": {"Cs": "6 F (3 at 3.07 and 3 at 3.23 Å) [CsF₆ octahedron; 12 more F at 3.63 to 3.72 Å]", "Li": "6 F at 2.04 Å [LiF₆ octahedron]", "Cr": "6 F (2 at 1.87 and 4 at 1.93 Å) [CrF₆ octahedron]", "F1": "2 Cr at 1.93 Å (139° apart) and 1 Cs at 3.23 Å", "F2": "1 Cr at 1.87 Å, 1 Li at 2.04 Å and 1 Cs at 3.07 Å"}, "shortest_distances_of_other_pairs_Å": {"Cr–Cr": 3.62, "Li–Cr": 3.63}, "lowest_mixture_of_other_formulas": [{"formula": "CsCrF4", "space_group": "P-62m", "share_of_atoms": 0.667, "formation_energy_eV_per_atom": -3.119, "structure_is_from": "the Materials Project"}, {"formula": "LiCrF4", "space_group": "P2_1/c", "share_of_atoms": 0.333, "formation_energy_eV_per_atom": -3.106, "structure_is_by_analogy": true}], "energy_above_that_mixture_meV_per_atom": -13}, "structure": {"cell": {"a": 7.234, "c": 17.83}, "sites": [["Cs", "6c", 0, 0, 0.3691], ["Li", "3a", 0, 0, 0], ["Cr", "9d", 0.5, 0, 0.5], ["F", "18h", 0.129, 0.871, 0.1869], ["F", "18h", 0.1342, 0.8658, 0.9356]], "relaxed_in": "r²SCAN+U (U = 1 eV on Cr)", "before_relaxation": {"source": "a calculated one from the Materials Project", "space_group": "R-3m", "cell": {"a": 7.37, "c": 18.362}, "sites": [["Cs", "6c", 0, 0, 0.3689], ["Li", "3a", 0, 0, 0], ["Cr", "9d", 0.5, 0, 0.5], ["F", "18h", 0.1293, 0.8707, 0.1862], ["F", "18h", 0.1352, 0.8648, 0.935]]}}, "notes_on_the_results": {"notes": ["The lowest orders that were compared lie within 1 meV per magnetic atom of each other, so in this method the crystal would order only below about 10 K, if at all, unless other pairs of spins couple more strongly.", "Through its 6 F, Li shares corners with 6 Cr. Through its 6 F, Cr shares corners with 2 Li and 4 Cr (Cr–F–Cr 139°). That count leaves out Cs.", "The magnetic order is undecided, since the lowest states are too close to rank with confidence.", "Occupations of the d shells' natural orbitals, out of 1 for each spin, with U = 1 eV on Cr: Cr, majority 0.97 × 3, 0.26, 0.22 and minority 0.21, 0.17, 0.10 × 2, 0.07.", "The band gap is direct, at the zone-boundary point k = (0, 0, 1.5). Both edges of the gap belong to the majority spin. Here k is in the reciprocal axes of the conventional cell."]}, "run_times": {"relaxation_and_ground_state": ["r²SCAN+U single point, 7 runs: from 3 s (18 atoms, 3×3×3 k-mesh, light settings) to 11 s (18 atoms, 5×5×5 k-mesh, spin-polarised) on 4 vCPUs (AMD EPYC), summing to 48 s.", "r²SCAN+U single point, 7 runs (spin-polarised): from 7 s (36 atoms, 16 k-points, light settings) to 23 s (18 atoms, 196 k-points) on 16 vCPUs (Intel Xeon), summing to 1.8 min.", "r²SCAN+U relaxation (18 atoms, 50 k-points, spin-polarised, 6 steps): 27 s on 16 vCPUs (Intel Xeon).", "r²SCAN+U single point with band energies, 2 runs (18 atoms, 196 k-points, spin-polarised): 11 s (bands at 32 k-points) and 16 s (bands at 20 k-points) on 16 vCPUs (Intel Xeon).", "Together these used 46 vCPU-minutes."]}}